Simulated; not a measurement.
{"formula": "Fe2(SeO3)3", "space_group": "P6_3/m", "property": "relaxed structure and ground state", "method": {"name": "BLYP", "program": "dft", "in_general": "The crystal is relaxed with density functional theory in a plane-wave PAW code, using BLYP, a GGA functional, with spin. DFT starts from a learned potential's guess (PET-MAD or PET-OMat) where that lies near the starting structure, and from the starting structure too where the guess goes far. A few collinear magnetic orders are tried wherever a moment survives, and the relaxation keeps the starting symmetry unless such an order lowers it. All this is at 0 K, for perfectly ordered crystals, without zero-point energy, spin–orbit coupling, a Hubbard U or long-range dispersion forces."}, "values": {"volume_Å3_per_atom": 16.28, "density_g_per_cm3": 3.59, "formation_energy_eV_per_atom": -0.927, "band_gap_eV": 1.02, "least_direct_gap_eV": 1.07, "magnetic_order": "antiferromagnetic", "net_spin_moment_μB_per_formula_unit": 0.0, "largest_atomic_spin_moment_μB": 3.65}, "structure": {"cell": {"a": 8.322, "c": 7.601}, "sites": [["Fe", "4f", "1/3", "2/3", 0.0447], ["Se", "6h", 0.3184, 0.0346, 0.25], ["O", "6h", 0.1269, 0.5229, 0.25], ["O", "12i", 0.1742, 0.7434, 0.5708]], "relaxed_in": "BLYP", "starting_structure": "a measured one from the Crystallography Open Database", "before_relaxation": {"space_group": "P6_3/m", "cell": {"a": 7.872, "c": 7.326}, "sites": [["Fe", "4f", "1/3", "2/3", 0.0461], ["Se", "6h", 0.3037, 0.0338, 0.25], ["O", "6h", 0.1197, 0.5204, 0.25], ["O", "12i", 0.1794, 0.7627, 0.5707]]}}, "measured": ["Measured at an unlisted temperature: a = 7.872 Å and c = 7.326 Å (Kovrugin et al., The Journal of Physical Chemistry C, 2016; COD 1542288). The relaxed volume is 15.9% larger. In the measured cell, the relaxed fractional coordinates put every atom within 0.14 Å of its measured place."], "notes_on_the_results": {"notes": ["Relaxed Fe₂(SeO₃)₃: space group P6_3/m, 28 atoms in the primitive cell, 16.28 Å³ per atom, 3.59 g/cm³", "Neighbours: Fe has 6 O (3 at 1.94 and 3 at 2.18 Å) [FeO₆ octahedron, uneven bonds, angles 75 to 101°]. Se has 3 O (2 at 1.73 and 1 at 1.76 Å) [SeO₃ trigonal pyramid]. O1 has 1 Se at 1.76 Å and 2 Fe at 2.18 Å. O2 has 1 Se at 1.73 Å and 1 Fe at 1.94 Å (Se–O–Fe 147°). The shortest Fe–Fe distance is 3.12 Å.", "Formation energy: −0.927 eV per atom, from ferromagnetic bcc Fe (space group Im-3m), trigonal Se (space group P3_121) and O₂ molecules.", "Magnetism: antiferromagnetic, with no net moment. Spins are opposed in all of the Fe–Fe pairs at 3.12 Å and in all at 4.48 Å. The spins form alternating (111) layers, 1.8 Å apart. The moments within atomic spheres, whose radii are about 0.4 of each atom's shortest bond and so grow with it, are Fe ±3.65, O2 ±0.11 μB.", "This is the lowest state found from 12 collinear starts. On the structure relaxed from parallel spins, rougher runs with fewer k-points give the states these energies in meV per Fe, by the share of Fe–Fe pairs that are opposed: this order (all at 3.11 Å, all at 4.47 Å and none at 4.85 Å), −81; all at 3.11 Å, all at 4.47 Å and 1/3 at 4.85 Å, −75; all at 3.11 Å, all at 4.47 Å and 2/3 at 4.85 Å, −69; none at 3.11 Å, all at 4.47 Å and half at 4.85 Å, −65; parallel, 0. With each relaxed and with the full k-points, this state lies 83 meV per Fe below parallel spins. The list leaves out further states, from −63 up.", "Band gap (BLYP): 1.02 eV, indirect, from a point near k = (0.35, 0.3, 0.13) to Γ. The least direct gap is 1.07 eV, at a point near k = (0.16, 0.15, 0.12). Here k is in the reciprocal axes of the conventional cell."]}, "run_times": {"this_calculation": ["The learned potential PET-OMat, first guess at the structure, which DFT may not use (28 atoms): 10 s on 4 vCPUs (AMD EPYC).", "BLYP single point, 8 runs (28 atoms): from 22 s (36 k-points, light settings) to 59 s (36 k-points, spin-polarised, light settings) on 4 vCPUs, summing to 5.4 min.", "BLYP single point, 9 runs (spin-polarised): from 13 s (28 atoms, 5×5×5 k-mesh) to 40 s (56 atoms, 32 k-points, light settings) on 16 vCPUs, summing to 3.7 min.", "BLYP relaxation, 2 runs (28 atoms, spin-polarised): 19 s (3×3×3 k-mesh, 6 steps) and 35 s (4×4×4 k-mesh, 8 steps) on 16 vCPUs (Intel Xeon).", "BLYP single point with band energies, 3 runs (28 atoms, 5×5×5 k-mesh, spin-polarised): from 25 s (bands at 84 k-points) to 32 s (bands at 88 k-points) on 16 vCPUs (AMD EPYC), summing to 86 s.", "Together these used 2.0 vCPU-hours."]}}